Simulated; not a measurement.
{"formula": "NH4CaBr3", "space_group": "P2_1", "property": "band gap", "method": {"name": "HSE06, without phonons or spin–orbit coupling, but for the values that name the coupling", "program": "dft"}, "notes": ["The change that spin–orbit coupling makes to the gap is from HSE06 made self-consistent with it."], "values": {"band_gap_eV": 5.66, "gap_type": "direct", "valence_top_at": "Γ", "conduction_bottom_at": "Γ", "least_direct_gap_eV": 5.66, "band_gap_with_spin_orbit_eV": 5.52, "least_direct_gap_with_spin_orbit_eV": 5.52}, "structure": {"cell": {"a": 4.244, "b": 10.803, "c": 7.364, "beta": 106.41}, "sites": [["Ca", "2a", 0.0059, 0, 0.4958], ["N", "2a", 0.2457, 0.7571, 0.0035], ["H", "2a", 0.0367, 0.7851, 0.903], ["H", "2a", 0.1833, 0.7175, 0.1156], ["H", "2a", 0.374, 0.6951, 0.9456], ["H", "2a", 0.386, 0.8337, 0.0527], ["Br", "2a", 0.0731, 0.2489, 0.6291], ["Br", "2a", 0.3635, 0.4488, 0.2365], ["Br", "2a", 0.373, 0.0521, 0.224]], "relaxed_in": "r²SCAN+rVV10", "starting_structure": "a calculated one from the Alexandria database"}, "ground_state": {"method": "r²SCAN+rVV10", "program": "dft", "energy_above_hull_meV_per_atom": 0, "band_gap_eV": 5.04, "magnetic_order": "none"}, "notes_on_the_results": {"on_the_method": {"known_error": "In our tests on ten ionic halides to which it gave 4 to 6 eV, HSE06 was 1.1 to 2.6 eV narrower than the measured band gap."}}, "run_times": {"this_property": ["HSE06 single point with band energies, 2 runs (18 atoms, bands at 8 k-points): 13 s (12 k-points) and 17 s (20 k-points) on 16 vCPUs (AMD EPYC).", "r²SCAN+SOC single point with band energies (18 atoms, 20 k-points, with a search for the band edges over many further k-points): 9 s on 16 vCPUs (AMD EPYC).", "HSE06+SOC single point (18 atoms, 12 k-points): 29 s on 16 vCPUs (AMD EPYC).", "r²SCAN single point (18 atoms, 36 k-points): 17 s on 4 vCPUs (Intel Xeon).", "r²SCAN single point (18 atoms, 128 k-points): 8 s on 16 vCPUs (AMD EPYC).", "r²SCAN single point with band energies (18 atoms, 36 k-points, bands at 82 k-points): 11 s on 16 vCPUs (AMD EPYC).", "r²SCAN single point with band energies (18 atoms, 36 k-points, bands at 11 k-points): 34 s on 4 vCPUs (Intel Xeon).", "Together these used 27 vCPU-minutes."]}}